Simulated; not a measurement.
{"what": "the Y 3d, O 1s and Al 2p XPS lines at a defect", "defect": "Y in place of Hf", "place": "2.9 Å from the electrode's outer plane at interface 1", "stack": "monoclinic HfO₂(001) between Ti₃AlC(001) electrodes", "series": ["XPS lines: Impurities in place of the oxide's cation at interface 1, in a stack of monoclinic HfO₂(001) between Ti₃AlC(001) electrodes, by the element", "XPS lines: Y in place of the oxide's cation at the interface, for monoclinic HfO₂ between electrodes, by the electrode"], "model": "The clean cell has 276 atoms and an area of 132 Å², with sides of 11.5 and 11.6 Å. It repeats the electrode and the oxide with no vacuum, so it's a shorted capacitor with two interfaces, whose outer planes of metal are 18.8 Å apart. The electrode is 5 atomic planes of cubic antiperovskite Ti₃AlC(001), ending in its planes of Ti and Al, as a stand-in for TiAlC. It's strained by −1.7% and −3.0% in the plane, to fit the oxide, which has r²SCAN's lattice. The oxide has its exact formula, with no further oxygen for the electrode. From interface 1 to 2, its planes of 10 cations have 10, 20, 20, 20, 20, 20 and 10 O atoms before, between and after them. The learned potential PET-MAD annealed its faces from 2200 K, with springs that kept the electrode whole and the layers from mixing. r²SCAN took the lowest of 2 such stacks, tried 14 local disturbances on it (none of the last round lowered it by over 0.06 eV), and relaxed its atoms and period. It is one model, and a real interface has many structures.", "method": "XPS binding energies by ΔSCF in VASP 6.6.1, with plane waves to 420 eV and PAW potentials, in the meta-GGA r²SCAN, the meta-GGA LAK and the GGA PBEsol, each self-consistent. A binding energy is the total energy with one core electron taken from one atom, less the ground state's, with the atoms held. The valence electrons relax about the hole. The hole is spherical and has no spin, and the other core electrons are frozen, so there are no multiplets, spin–orbit splittings, satellites or widths. The structures were relaxed beforehand in our DFT code's r²SCAN. The runs have the one k-point (¼, ¼, 0), 0.2 eV of Gaussian smearing and no spin. The electron goes to the Fermi level, so the cell stays neutral. The hole's periodic images are removed by this study's own model of a Gaussian charge between grounded plates, with the oxide's calculated optical permittivity. The metal's electrons screen the hole, partly on its own atom, whose gain is counted in the bands within about 1 eV of the Fermi level. Holes are made only in the metal and within about 5.5 Å of it, since in so small a cell a further one and its images can pull the oxide's conduction band down to the Fermi level. The defect has the lowest form that a search found near its site, from starts that were built by rule or proposed by learned potentials. It's named as it was built, and its bonds show what it became. Only a few of the added and near atoms have a hole. Most near ones were picked for a bond to an added atom or for the largest change of their potential in our DFT code, so they aren't typical. The Fermi level sets its charge. Its own images are removed by that model too, with the static permittivity and a charge that is fitted to the far atoms' levels. The PAW files are Al_GW, C, Hf_sv_GW, O, Ti_sv and Y_sv. Where mixing didn't settle, a run went on by direct minimisation, and any error from FEXCP is that first try's.", "known_errors": "Against measurements, this study's HSE06 values (r²SCAN's at metals) were off on average by 0.32 eV (28.4%) in 55 shifts of atoms at interfaces or defects (with the right sign in 50 of the 51 of 0.3 eV or more), 0.33 eV (12.1%) in 16 shifts between layers (with the right sign in 16 of the 16 of 0.3 eV or more) and 0.42 eV (42% of a typical shift of 1 eV) in 38 lines counted from another element's or from a metal's Fermi level. Our marks are 25% with nine right signs in ten for each of the first two groups, and 0.5 eV for the third. By those, the first misses. Without GeO₂'s values, whose miss led us to change Ge's PAW file, the first group was 0.29 eV (26.6%) off, and the first misses. 49 more measured values have no calculated one. A measured peak's assignment to a bonding is itself often inferred, and some were measured on another shell, as Ga's and Ge's 3d. Of the shifts in the first two groups, O's 12 were 0.50 eV (32.1%) off. As a test of the frozen core, HSE06's shifts between gas molecules were set against all-electron ΔSCF in PySCF: Y 3d was, in one shift, 0.09 eV (8%) too large; O 1s was, on average over 15 shifts, 0.02 eV (1%) off; Al 2p was, on average over 2 shifts, 0.15 eV (12%) off. The oxide's binding energies include this model's interface dipole, and are probably too high: against 18 measurements, such stacks' barriers for electrons in our DFT code's HSE06 were 0.8 eV off on average (25%) with oxidised interfaces and 1.3 eV (42%) with stoichiometric ones, mostly too low. In r²SCAN, in two stacks on Ru, a 4 × 4 mesh of k-points lowered the metal's line by 0.12 to 0.13 eV, which can be most of a metal atom's shift, and six of the oxide's by up to 0.06 eV (6% of a shift of 1 eV). In four stacks, twice the area moved eight of the oxide's lines by −0.07 to +0.12 eV. It raised most those whose hole draws part of an electron into the oxide, as happens where the barrier is low. ", "notes": ["A hole within 3.5 Å of the metal can take much of an electron from it. Its value is then that of this well-screened state, which lies up to about 1 eV under the poorly screened one, may hold only part of the line's intensity, and doesn't count in a mean line. That is so in r²SCAN, LAK and PBEsol for Y277 with the defect.", "With spin, our DFT code's r²SCAN gives some of the clean stack's atoms moments of up to 0.7 μB, which these runs lack."], "conventions": "A shift is positive where the binding energy is higher, and counts from a layer's mean line in the clean stack: O 1s from that of the monoclinic HfO₂(001) and Al 2p from that of the electrode. A mean line is that of the layer's regular inner atoms, with their mean initial state and the mean screening of up to three of them. In the oxide they are those 3 to 5.5 Å from the metal, which screens them more than it would a thick film, and so unevenly that this zero is uncertain by a few tenths of an eV. A shift's initial-state part is that of the core's Kohn–Sham level in the ground state, and its final-state part is the rest, which comes from how the hole is screened. Each binding energy is calculated as a difference from the same line in a gas, and put on an absolute scale by the measured O 1s at 539.9 eV in H₂O (as given in Huang, J. Chem. Theory Comput., 20, 7990, 2024) and Al 2p at 79.33 eV in Al(C₅H₇O₂)₃ (as given in Schaaf, Lawrence Berkeley Laboratory preprint LBL-4176, 1975, on an old scale that is probably about 0.2 eV low). A shift uses no measured value. Bader charges are our DFT code's, in r²SCAN, without the hole. Atoms keep their numbers in the clean stack. A depth counts from the plane that divides two layers, which an interface's own atoms can lie on either side of. Added atoms follow the last. A change is an atom's binding energy with the defect, less its own in the clean stack. Places in Å count from the defect's centre, with z across the layers.", "mean_lines_of_the_clean_stack": [{"line": "Al 2p", "layer": "electrode", "inner_atoms": 8, "of_which_a_hole_counts_in_the_mean": 1, "shift_eV": "the zero", "Al 2p binding energy from the Fermi level, eV": {"r²SCAN": 72.07, "LAK": 72.11, "PBEsol": 72.38}, "standard_deviation_of_their_initial_state_shifts_in_PBEsol_eV": 0.1}, {"line": "O 1s", "layer": "monoclinic HfO₂(001)", "inner_atoms": 40, "of_which_a_hole_counts_in_the_mean": 3, "shift_eV": "the zero", "O 1s binding energy from the Fermi level, eV": {"r²SCAN": 531.75, "LAK": 531.73, "PBEsol": 531.76}, "standard_deviation_of_their_initial_state_shifts_in_PBEsol_eV": 0.21, "part of the line that is screening by the other layers, in the continuum model, eV": -0.27}], "the_same_atoms_in_the_clean_stack": [{"atom": "O134", "place": "4.8 Å into the monoclinic HfO₂(001) from the electrode's outer plane at interface 1", "bonds_angstrom": {"Hf143": 2.066, "Hf140": 2.084, "Hf114": 2.105}, "bond_angles_degrees": [105, 112, 140], "bader_charge": -1.34, "O 1s shift, eV": {"r²SCAN": -0.28, "LAK": -0.27, "PBEsol": -0.27}, "parts_of_PBEsol's_shift_eV": {"initial_state": -0.25, "final_state": -0.02}, "O 1s binding energy from the Fermi level, eV": {"r²SCAN": 531.46, "LAK": 531.45, "PBEsol": 531.49}, "its_gain_of_electrons_with_the_hole_in_r²SCAN": 0.0}, {"atom": "Al93", "place": "in the electrode's outer plane at interface 1", "bonds_angstrom": {"Ti95": 2.648, "Ti86": 2.701, "Ti92": 2.733, "Ti81": 2.766, "Ti67": 2.775, "Ti57": 2.803, "Ti75": 2.828, "Ti78": 2.84}, "bader_charge": -1.22, "Al 2p shift, eV": {"r²SCAN": -0.51, "LAK": -0.55, "PBEsol": -0.43}, "parts_of_PBEsol's_shift_eV": {"initial_state": -0.3, "final_state": -0.13}, "Al 2p binding energy from the Fermi level, eV": {"r²SCAN": 71.56, "LAK": 71.56, "PBEsol": 71.95}}], "with_the_defect": [{"place": "2.9 Å into the monoclinic HfO₂(001) from the electrode's outer plane at interface 1", "new_bonds_angstrom": {"Al93–Y277": 3.41, "O99–Y277": 2.18, "O104–Y277": 2.25, "O120–Y277": 2.16, "O123–Y277": 2.38, "O129–Y277": 2.46, "O134–Y277": 2.27}, "atoms_with_a_hole": [{"atom": "Y277", "which": "added", "place": "2.9 Å into the monoclinic HfO₂(001) from the electrode's outer plane at interface 1", "bonds_angstrom": {"O120": 2.161, "O99": 2.18, "O104": 2.248, "O134": 2.272, "O123": 2.384, "O129": 2.458, "Al93": 3.412}, "bader_charge": 2.18, "Y 3d binding energy from the Fermi level, less that of gaseous YF₃ from the vacuum, eV": {"r²SCAN": -8.3, "LAK": -8.2, "PBEsol": -8.35}, "its_gain_of_electrons_with_the_hole_in_r²SCAN": 0.5}, {"atom": "O134", "which": "bonded to the added Y", "place": "4.8 Å into the monoclinic HfO₂(001) from the electrode's outer plane at interface 1", "bonds_angstrom": {"Hf143": 2.023, "Hf140": 2.05, "Y277": 2.272}, "bond_angles_degrees": [103, 111, 143], "bader_charge": -1.35, "O 1s shift, eV": {"r²SCAN": -0.54, "LAK": -0.54, "PBEsol": -0.53}, "parts_of_PBEsol's_shift_eV": {"initial_state": -0.58, "final_state": 0.05}, "O 1s binding energy from the Fermi level, eV": {"r²SCAN": 531.2, "LAK": 531.18, "PBEsol": 531.23}, "its_gain_of_electrons_with_the_hole_in_r²SCAN": 0.0, "change_eV": {"r²SCAN": -0.26, "LAK": -0.27, "PBEsol": -0.26}, "parts_of_PBEsol's_change_eV": {"initial_state": -0.33, "final_state": 0.07}}, {"atom": "Al93", "which": "bonded to the added Y", "place": "0.3 Å into the electrode from the electrode's outer plane at interface 1", "bonds_angstrom": {"Ti95": 2.646, "Ti92": 2.731, "Ti86": 2.738, "Ti81": 2.75, "Ti67": 2.756, "Ti57": 2.792, "Ti75": 2.795, "Ti78": 2.814, "Y277": 3.412}, "bader_charge": -1.26, "Al 2p shift, eV": {"r²SCAN": -0.59, "LAK": -0.63, "PBEsol": -0.51}, "parts_of_PBEsol's_shift_eV": {"initial_state": -0.35, "final_state": -0.16}, "Al 2p binding energy from the Fermi level, eV": {"r²SCAN": 71.48, "LAK": 71.48, "PBEsol": 71.87}, "change_eV": {"r²SCAN": -0.08, "LAK": -0.08, "PBEsol": -0.07}, "parts_of_PBEsol's_change_eV": {"initial_state": -0.06, "final_state": -0.01}}], "near_atoms_angstrom": {"Y277": [0.0, 0.0, 0.0], "O120": [-2.0, -0.52, 0.65], "O99": [1.77, 0.26, -1.25], "O104": [-0.64, 1.94, -0.95], "O134": [-0.36, 1.12, 1.94], "O123": [1.99, 0.2, 1.29], "O129": [0.33, -2.01, 1.37], "Ti86": [1.53, -0.5, -2.94], "Hf140": [-2.32, 0.67, 2.36], "Hf108": [3.24, 1.01, -0.12], "Al93": [-1.2, -0.48, -3.16], "Hf143": [1.39, 1.66, 2.8], "Hf138": [2.14, -1.64, 2.39], "Hf109": [0.89, -3.6, -0.25], "O118": [2.56, -2.69, 0.51], "O105": [-1.11, -3.48, -0.88], "Ti92": [-1.18, 2.23, -2.82]}, "PBEsol's initial-state changes of the near atoms' lines, with no hole, eV": {"O120 1s": -0.23, "O99 1s": -0.27, "O104 1s": -0.29, "O134 1s": -0.33, "O123 1s": -0.25, "O129 1s": -0.18, "Ti86 2p": -0.04, "Hf140 4f": -0.06, "Hf108 4f": -0.16, "Al93 2p": -0.06, "Hf143 4f": -0.12, "Hf138 4f": -0.1, "Hf109 4f": 0.0, "O118 1s": -0.02, "O105 1s": 0.01, "Ti92 2p": 0.07}}], "agreement_of_the_functionals_on_the_changes": {"margin": 0.1, "all methods": {"on_each_atom's_sign": {"agree": 1, "disagree": 0, "too_close_to_tell": 1}, "on_each_pair's_order": {"agree": 1, "disagree": 0}}, "LAK against r²SCAN": {"on_each_atom's_sign": {"agree": 1, "disagree": 0, "too_close_to_tell": 1}, "on_each_pair's_order": {"agree": 1, "disagree": 0}, "mean_difference": -0.005, "mean_absolute_difference_as_percent_of_the_mean_size": 2.9, "mean_absolute_difference_in_changes_between_atoms_as_percent_of_their_mean_size": 5.6}, "PBEsol against r²SCAN": {"on_each_atom's_sign": {"agree": 1, "disagree": 0, "too_close_to_tell": 1}, "on_each_pair's_order": {"agree": 1, "disagree": 0}, "mean_difference": 0.005, "mean_absolute_difference_as_percent_of_the_mean_size": 2.9, "mean_absolute_difference_in_changes_between_atoms_as_percent_of_their_mean_size": 5.6}}, "median minutes for one hole on 32 CPUs, with each functional starting from the last one's orbitals": {"PBEsol": 23.9, "r²SCAN": 13.7, "LAK": 15.5}, "run_times": ["single points of the ground state in VASP, in PBEsol, then r²SCAN, then LAK, 2 runs (276 atoms): 4,278 to 4,441 s each on 32 vCPUs (AMD EPYC, Intel Xeon).", "single points with a core hole in VASP, in PBEsol, then r²SCAN, then LAK, 9 runs (276 atoms): 1,943 to 5,839 s each on 32 vCPUs (AMD EPYC, Intel Xeon)."]}